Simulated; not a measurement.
{"title": "Electromigration: the electrons' wind on Cu as it jumps into a vacancy of CuAl2", "method": "Plane-wave PAW DFT, at 570 eV with a Fermi–Dirac smearing of 0.1 eV and no spin–orbit coupling, in a cell of 96 sites at the cold lattice. r²SCAN relaxed this named jump's ends, from shaken starts, and its path, by a nudged elastic band of five images that also tried three routes to the side, and searched its start and top for lower electronic states. Other routes through the crystal weren't searched here. On a spline through that band, and with no further relaxation, 9 images (half of them by symmetry) gave self-consistent Hamiltonians on 4×4×4 k-points, which the program projected on s, p and d orbitals on 2×2×2. The highest energy is that of a parabola through the top three. The wind is from our own script, and not from that program. It sets each Hamiltonian into the infinite crystal, solves for the scattered waves at the Fermi level (broadened by 0.06 eV) to all orders, fills them as a current would with one relaxation time for all, and sums their work on the atom and its yielding neighbours. Between images it interpolates the Hamiltonians by a cubic, and takes more points of that wherever the force peaks. PBEsol, RPBE and LAK take the same path, scaled to each one's own volume of the crystal, and start from the same spin state. This is a jump in the bulk, whereas atoms in a thin line mostly move along its boundaries and faces. LAK's energies aren't given.", "our tests": "From cells of 64 sites to ones of 108 or 125, r²SCAN's K changed by 1 to 11% for the own atoms of Al, Cu and Mo, by 9 µΩ·cm (over half of a value near zero) for Rh's, and by 40% for Ni in NiAl. From about 100 sites to twice as many, it changed by 7% for that jump and by 4% for one of Al in CuAl2. Twice as many images changed it by 2% or less for Mn in Cu and Nb in Al3Nb, by 3 and 12 µΩ·cm (17% and nearly all, of values near zero) for Ir in IrAl and Rh in RhSi, and by 6 to 48% for Co in Cu, Rh, Ir, W and Co2Si, whose electronic state seems to switch on the way. A band of 11 images changed it by at most 5% in five crooked jumps, and twice the broadening raised Mo's by 11%. On unrelaxed jumps in PBEsol, a rough second route through the program's own linear response gave the force at the top within about 15% in Cu and Al and 35% in Mo. The single relaxation time is untested, and matters most where electrons and holes nearly cancel.", "lab check": "This method missed its lab check. Against 14 firmly measured effective charges times resistivities, nearly all in noble or simple metals, the main method had the wrong sign in 1 (sodium, whose cold cell distorted), and erred by a factor of 1.7 on average, with a wrong sign counted as tenfold. Against 14 less certain ones it had the wrong sign in 4, and the factor was 3.3. In transition metals its sign was wrong in 3 of 4. Most measurements include the direct force, and laboratories differ severalfold. We found none for Ru, Mo, Rh, Ir, W or a compound.", "host": {"formula": "CuAl2", "structure": "θ phase", "space group": "I4/mcm (140)", "a, b and c in r²SCAN, Å": [6.001, 6.001, 4.8]}, "jump": {"sites": "from the Cu site to another", "length, Å": 2.4, "in units of a, b and c": [0.0, 0.0, -0.5], "its path, in r²SCAN": "With its copies this jump leads only along chains."}, "result": {"about": "K is the current's work over the whole jump, divided by the jump's length, the charge e and the current density. It's negative where the atom is pushed along the electrons' flow, towards the anode, and K over the metal's resistivity is the wind's part of this jump's effective charge Z*. The field's direct force isn't in it. An element's measured Z* combines all the jumps that carry it through the crystal, and a solute's also has the flow of vacancies around it.", "the wind's coefficient K, in µΩ·cm, for a current along the jump": {"r²SCAN": -163, "PBEsol": -155, "RPBE": -145, "LAK": -159}, "K with the Fermi level 0.05 eV lower and higher, in r²SCAN": [-166, -160], "direction": "As calculated, with the current along the jump, the wind pushes it along the electrons' flow in each method, and their range is 12% of their mean.", "the size of its mean force at 10 MA/cm², in r²SCAN, eV/µm": 0.16, "the highest energy over the start, with no current, eV": {"r²SCAN": 0.85, "PBEsol": 0.81, "RPBE": 0.68}, "rates": {"about": "The common logarithm of (kT/h) exp(−E/kT), per second, for this jump once the vacancy is there, with the highest energy as E. The prefactor is assumed, so it may be a power of ten or two off. In our tests, larger cells changed such barriers by up to 7%, or by up to about 2.5 powers of ten at 105 °C.", "105 °C": {"r²SCAN": 1.6, "PBEsol": 2.1, "RPBE": 3.8}, "400 °C": {"r²SCAN": 6.8, "PBEsol": 7.1, "RPBE": 8.1}}}, "along the path, in r²SCAN": {"the atom's progress along the jump at each image, Å": [0.07, 0.24, 0.51, 0.85, 1.2, 1.55, 1.89, 2.16, 2.33], "energy at each image, eV": [0.0, 0.08, 0.34, 0.69, 0.85, 0.69, 0.34, 0.08, 0.0], "K in each stretch between images, µΩ·cm": [-25, -96, -198, -279, -279, -198, -96, -25], "its nearest atoms in r²SCAN, Å": {"at the start": ["1 Cu at 2.45", "4 Al at 2.49", "4 Al at 2.57"], "at the top": ["4 Al at 2.43"]}, "the whole defect's resistivity, µΩ·cm per at.%": {"by our script, with Ziman's formula, along the jump": {"at the start": 2.36, "at the middle image": 5.63}, "at the start, as a mean over directions": {"by that formula": 2.8, "by the program's own solver, in r²SCAN": 2.33}}}, "series": ["The electrons' wind on the host atoms in conductors for wiring"], "structures, in r²SCAN": {"crystal": {"primitive vectors, Å": [[0.0, 0.0, -4.8004], [3.0007, -3.0007, -2.4002], [-3.0007, -3.0007, 2.4002]], "atoms, Å": ["Cu 0 0 -1.2001", "Cu 0 0 -3.6003", "Al 0.9557 -2.045 -2.4002", "Al -0.9557 -3.9564 -2.4002", "Al -0.9557 -2.045 0", "Al 0.9557 -3.9564 -4.8004"], "supercell, in primitive vectors": [[0, 2, 2], [-2, 2, -2], [-3, 0, -2]]}, "the jump's two sites, Å": [[0.0, 0.0, -1.2001], [0.0, 0.0, -3.6003]], "the atom and its nearest at the start, from its first site": ["Cu 0 0.001 -0.069", "Cu 0.001 0.001 2.386", "Al 0.944 -1.992 -1.219", "Al -0.944 1.995 -1.218", "Al 1.998 0.942 -1.217", "Al -1.994 -0.945 -1.219", "Al -2.027 0.957 1.181", "Al 0.954 2.031 1.179", "Al 2.028 -0.957 1.179", "Al -0.954 -2.028 1.181", "Al 1.992 -0.944 -3.584", "Al 0.945 1.994 -3.583", "Al -1.995 0.944 -3.585", "Al -0.942 -1.998 -3.586", "Al -3.947 0.951 -1.195", "Al 3.95 -0.954 -1.193", "Al 0.955 3.951 -1.194", "Al -0.955 -3.95 -1.196"], "the atom and its nearest at the top, from its first site": ["Cu 0 0 -1.2", "Al 2.228 0.959 -1.199", "Al -2.228 -0.959 -1.201", "Al 0.957 -2.229 -1.199", "Al -0.957 2.229 -1.201", "Al -0.947 -1.949 1.08", "Al 0.947 1.949 -3.481", "Al 1.948 -0.947 -3.483", "Al -1.948 0.947 1.083", "Al -1.952 0.947 -3.483", "Al 1.952 -0.947 1.083", "Al 0.945 1.953 1.083", "Al -0.945 -1.953 -3.483", "Cu 0.001 0 2.314", "Cu -0.001 0 -4.714", "Al -4.015 1.021 -1.202", "Al 4.015 -1.021 -1.198", "Al -1.025 -4.019 -1.201", "Al 1.025 4.019 -1.199"]}, "run_times": ["r²SCAN relaxation of the perfect crystal (6 atoms): 16 s on 8 vCPUs (AMD EPYC).", "r²SCAN relaxations and nudged elastic band in the DFT code (95 atoms): 1,487 s on 16 vCPUs (AMD EPYC).", "r²SCAN single points along a jump, with their models in local orbitals, in the DFT code (95 atoms): 1,065 s on 16 vCPUs (Intel Xeon).", "PBEsol stresses of the perfect crystal, for its volume, in the DFT code (6 atoms): 25 s on 8 vCPUs (AMD EPYC).", "PBEsol single points along a jump, with their models in local orbitals, in the DFT code (95 atoms): 1,436 s on 16 vCPUs (Intel Xeon).", "RPBE stresses of the perfect crystal, for its volume, in the DFT code (6 atoms): 25 s on 8 vCPUs (AMD EPYC).", "RPBE single points along a jump, with their models in local orbitals, in the DFT code (95 atoms): 1,078 s on 16 vCPUs (Intel Xeon).", "LAK stresses of the perfect crystal, for its volume, in the DFT code (6 atoms): 29 s on 8 vCPUs (AMD EPYC).", "LAK single points along a jump, with their models in local orbitals, in the DFT code (95 atoms): 1,735 s on 16 vCPUs (Intel Xeon).", "r²SCAN residual resistivity in the DFT code (95 atoms): 75 s on 16 vCPUs (AMD EPYC)."]}